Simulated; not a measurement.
{"formula": "MoCr2Si6", "space_group": "C222", "property": "piezoelectric response", "method": {"name": "r²SCAN, from the Berry phases and stresses of strained cells, the Born charges and the vibrations at Γ, at 0 K", "program": "dft", "known_error": "In our tests of r²SCAN on three crystals like wurtzite, d₃₃ was 2 to 20% from the measured one, and a soft crystal's coefficients, or those whose electrons' and atoms' parts largely cancel, can be much further off."}, "notes": ["The coefficients are the independent ones of one domain, in Voigt's notation, with x along a and y in the plane of a and b. e is for a held strain, and d for a free crystal. Both change sign in the inverted crystal.", "The remaining notes are on the crystal's structure and ground state.", "r²SCAN puts the magnetic metals Cr, Fe and Co too low in energy beside many of their compounds, so one that has been made can seem unstable, most of all where that element is among its competing phases.", "In an intermetallic compound, boride, carbide or silicide of a transition metal, the gap in r²SCAN can be too wide as well as too narrow."], "structure": {"cell": {"a": 4.468, "b": 7.693, "c": 6.399}, "sites": [["Mo", "2a", 0, 0, 0], ["Cr", "4k", 0.25, 0.25, 0.6649], ["Si", "4g", 0, 0.3335, 0], ["Si", "8l", 0.2442, 0.4154, 0.3392]], "relaxed_in": "r²SCAN", "starting_structure": "a calculated one from the Alexandria database"}, "values": {"largest_longitudinal_e_C_per_m2": 0.25, "largest_longitudinal_d_pC_per_N": 0.8, "largest_shear_d_pC_per_N": 3.9, "size_of_hydrostatic_d_pC_per_N": 0.0, "largest_longitudinal_g_mV_m_per_N": 1.6, "largest_thickness_coupling_k2_percent": 0.0, "largest_shear_thickness_coupling_k2_percent": 0.2, "largest_clamped_film_e31f_C_per_m2": 0.61, "largest_harvesting_figure_GPa": 0.75, "e_C_per_m2": {"e14": -0.61, "e25": 0.11, "e36": -0.16}, "d_pC_per_N": {"d14": -3.9, "d25": 0.7, "d36": -0.9}, "elastic_constants_GPa": {"C11": 434, "C12": 75.5, "C13": 115, "C22": 444, "C23": 119, "C33": 450, "C44": 157, "C55": 164, "C66": 180}}, "ground_state": {"method": "r²SCAN", "program": "dft", "energy_above_hull_meV_per_atom": 48, "magnetic_order": "none"}, "notes_on_the_results": {"notes": ["The longitudinal e is largest in size along (x, y, z) = (0.58, 0.58, 0.58), at −0.25 C/m². Of that, +0.15 comes from the electrons with the atoms held, and −0.40 from the atoms' shifts, to which the vibration at 239 cm⁻¹ (77% Si, 12% Mo and 11% Cr, by kinetic energy) gives −0.24.", "A plate's most nearly longitudinal thickness vibration has a coupling k² of under 0.1%, however the plate is cut. A shear thickness vibration's k² is up to 0.2%, with the normal along (x, y, z) = (0.68, 0.00, 0.73). Its motion is along (x, y, z) = (0.00, 1.00, 0.00), with an e of 0.39 C/m² in size and a stiffness at zero field of 167 GPa. The static permittivity along that normal is 52.9.", "In a film that its substrate holds in the plane, the transverse coefficient e₃₁,f, which is the charge on its faces for a stretch in the plane, is up to 0.61 C/m² in size, with the film's normal along a. With that normal, e₃₁,f is −0.61 C/m² for a stretch along (x, y, z) = (0.00, 0.71, 0.71), against +0.61 for one across that. Of the −0.61, −0.09 comes from the electrons with the atoms held, and −0.52 from the atoms' shifts, to which the vibration at 265 cm⁻¹ (73% Si and 21% Cr, by kinetic energy) gives −0.37. The harvesting figure e₃₁,f²/ε is up to 0.75 GPa, with the normal along a, where the film's relative permittivity is 57.1.", "In size, the largest longitudinal d is 0.8 pC/N, along (x, y, z) = (0.58, 0.58, 0.58). The largest voltage coefficient g of a plate with electrodes on its faces, which is d over the free crystal's permittivity, both along its normal, is 1.6 mV m/N, along (x, y, z) = (0.57, 0.57, 0.60). The largest shear coefficient of any cut is 3.9 pC/N in size, with the field along a, and the shear in the plane normal to the field. The crystal isn't polar, so an equal pressure on all sides gives no polarisation."]}, "run_times": {"this_property": ["r²SCAN DFPT Γ-point phonons, permittivity and Born charges with their ground state (9 atoms, 360 k-points, further k-points of its own for the field's response): 86 s on 16 vCPUs (Intel Xeon).", "r²SCAN single point with Berry-phase polarisation (9 atoms, 700 k-points): 31 s on 4 vCPUs (Intel Xeon).", "r²SCAN single point with Berry-phase polarisation, 6 runs (9 atoms, 700 k-points): 13 to 22 s each on 16 vCPUs (Intel Xeon), summing to 1.8 min.", "Together these used 53 vCPU-minutes."]}}